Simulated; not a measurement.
{"material": "amorphous Fe₅₉B₃₂Hf₉", "nominal_atomic_percent": {"B": 32.0, "Fe": 59.0, "Hf": 9.0}, "how_its_cells_were_made": "The learned potential PET-OMat-S 1.0 cooled 4 melts of about 100 atoms (starting temperature 3300 to 4200 K) at 92 to 120 K/ps, with its pressure corrected to DFT's, to 45% of their starting temperature, and then to 300 K in a few ps. VASP, in r²SCAN at one k-point, with collinear spin from a ferromagnetic start, then relaxed each glass's atoms and volume at 0 K. So fast a quench leaves more disorder than a real glass has, and the composition may really crystallise or unmix.", "cell": "Number 4 of 4. One cell's values scatter about the glass's.", "atoms_in_the_cell": {"B": 32, "Fe": 59, "Hf": 9}, "structure": {"method": "A learned potential's quench, relaxed in r²SCAN by VASP.", "cubic_cell_side_angstrom": 10.152, "positions_angstrom": {"B": [[0.91, 6.64, 4.44], [0.93, 3.12, 7.22], [5.77, 1.46, 8.97], [0.59, 7.02, 1.35], [7.34, 2.39, 9.24], [4.97, 8.09, 5.11], [6.34, 9.09, 0.57], [9.78, 3.89, 9.64], [2.4, 9.57, 3.92], [5.8, 5.39, 9.39], [8.06, 8.58, 9.94], [2.13, 9.63, 6.93], [8.39, 4.62, 1.62], [8.72, 4.25, 5.33], [8.78, 9.77, 3.15], [2.65, 2.46, 1.68], [2.2, 3.94, 0.95], [7.82, 3.18, 7.81], [3.59, 6.91, 2.32], [0.86, 0.61, 9.4], [0.45, 9.66, 3.48], [9.59, 2.99, 4.33], [1.69, 7.95, 0.32], [5.28, 4.17, 6.31], [3.47, 0.82, 4.01], [5.87, 6.89, 8.41], [1.34, 7.96, 7.25], [7.69, 8.54, 6.71], [7.11, 9.74, 3.83], [1.19, 4.97, 7.34], [5.9, 4.68, 2.89], [4.25, 6.62, 5.78]], "Fe": [[6.99, 3.08, 5.93], [7.6, 8.52, 2.04], [5.11, 5.91, 1.38], [7.94, 7.18, 8.35], [7.11, 7.75, 4.33], [9.68, 7.7, 3.22], [2.05, 5.5, 3.24], [6.6, 7.11, 0.17], [3.87, 4.69, 9.74], [5.63, 1.17, 4.12], [7.58, 0.51, 9.93], [6.22, 7.18, 6.43], [3.64, 9.7, 5.53], [3.71, 2.28, 9.66], [1.97, 1.43, 8.0], [2.95, 2.85, 3.98], [3.64, 4.81, 5.14], [6.3, 9.07, 8.45], [3.06, 7.54, 4.35], [0.25, 4.84, 1.15], [8.09, 1.36, 4.56], [2.09, 6.32, 6.14], [1.88, 0.85, 2.61], [2.65, 0.16, 0.54], [7.22, 1.11, 7.38], [8.71, 2.65, 0.94], [4.55, 5.63, 7.57], [9.41, 4.43, 7.56], [3.98, 0.02, 8.32], [3.81, 8.1, 7.17], [9.43, 5.29, 3.53], [7.9, 4.62, 9.67], [7.12, 0.8, 2.09], [9.68, 1.45, 2.81], [0.8, 4.32, 5.32], [8.76, 6.67, 0.95], [6.93, 5.26, 4.85], [4.99, 6.3, 3.81], [1.86, 9.04, 8.85], [6.2, 9.67, 5.78], [7.28, 6.07, 2.54], [2.97, 3.82, 7.22], [0.94, 3.33, 2.87], [4.34, 1.6, 2.22], [7.76, 3.42, 3.23], [7.06, 5.17, 7.38], [5.27, 3.44, 4.25], [1.51, 4.01, 9.15], [1.09, 8.59, 5.28], [3.81, 4.17, 2.27], [2.37, 6.03, 0.85], [9.5, 2.04, 8.77], [1.91, 8.25, 2.41], [0.94, 2.19, 0.54], [9.27, 2.38, 6.34], [2.51, 6.37, 8.47], [5.08, 0.41, 0.35], [5.7, 3.46, 8.32], [8.95, 9.42, 5.2]], "Hf": [[4.11, 7.95, 10.03], [4.48, 1.81, 6.47], [4.82, 9.06, 2.79], [0.16, 6.59, 9.07], [9.57, 9.56, 7.82], [1.21, 1.28, 5.28], [6.04, 3.22, 0.98], [10.01, 9.49, 0.97], [9.25, 6.74, 6.03]]}}, "density": {"method": "The volume that VASP's r²SCAN gave after the learned potential's quench.", "known_error": "Against 31 measured amorphous metals it was 3% high on average, and its root-mean-square error in a change was 9%.", "g_per_cm3": 8.33}}